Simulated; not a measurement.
{"formula": "YPO4", "space_group": "P2_1/c", "property": "Bader charges", "method": {"name": "r²SCAN, with Bader's analysis of the density", "program": "our DFT code", "known_error": "In our tests on over 100 crystals, our DFT code's and VASP's mean charges of an element differed by 0.01 e in the median, and by about 0.3 e at most, in perchlorates, where our DFT code's match a calculation with all the electrons."}, "notes": ["A Bader charge is not an oxidation state: in a salt it's usually smaller, and in an alloy it also counts how the atoms share the space.", "Our own script averages the atoms' charges, and gives any maximum of the density on a bond between two like atoms of a non-metal or metalloid to those atoms.", "The remaining notes are on the crystal's structure and ground state.", "The gap in r²SCAN is typically 20 to 30% too narrow, by our tests."], "values": {"mean_charges_e": {"Y": 2.36, "P": 3.88, "O": -1.56}, "mean_basin_volumes_Å3": {"Y": 12.2, "P": 2.7, "O": 13.3}}, "structure": {"cell": {"a": 6.292, "b": 6.777, "c": 7.912, "beta": 126.18}, "sites": [["Y", "4e", 0.1887, 0.1522, 0.2816], ["P", "4e", 0.311, 0.6603, 0.1981], ["O", "4e", 0.1208, 0.6616, 0.6144], ["O", "4e", 0.1807, -0.0014, 0.7475], ["O", "4e", 0.3447, 0.5993, 0.028], ["O", "4e", 0.4054, 0.2085, 0.1178]], "relaxed_in": "r²SCAN", "starting_structure": "a calculated one from the Materials Cloud three-dimensional crystals database, as copied in the data set Massive Atomic Diversity"}, "ground_state": {"method": "r²SCAN", "program": "our DFT code", "energy_above_hull_meV_per_atom": 38, "magnetic_order": "none"}, "notes_on_the_results": {"notes": ["The remaining notes are on the crystal's structure and ground state.", "The crystal lies 38 meV per atom above another structure of this formula, a measured one (COD 1530427) in space group I4_1/amd."]}, "run_times": {"this_property": ["Our DFT code, r²SCAN single point with Bader charges (24 atoms, 144 k-points): 14 s on 16 vCPUs (AMD EPYC)."]}}